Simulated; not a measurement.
{"fragment": "CoCl2", "formula": "CoCl2", "covered_by": "Co*, 6 in the cell, or 5.4 a nm²", "face": "CoSi₂(111)", "about": "Part of a network of reactions for the thermal atomic layer deposition of CoSi2 on itself. The slab was cut from the crystal at rev-vdW-DF2's lattice (a = 5.349 Å), and is 10.7 Å thick, with its lowest 50% of atoms held and Si outermost. In rev-vdW-DF2 it had the lowest surface energy of 18 endings of 9 low-index faces that aren't polar, each in its smallest cell, at chemical potentials midway between those of the film's equilibria with its two neighbouring solids. In rev-vdW-DF2's tests of this slab with Cl, CO and an adatom, a finer k-mesh than the energies' moved an energy of adsorption by up to 0.02 eV (1.6%), a wider cell (where the site was the same) by 0.01 eV (1.2%), and more held layers by 0.09 eV (7.5%), where the percentages are of those energies' mean size.", "method": "Plane-wave PAW DFT in our DFT code. rev-vdW-DF2 made the structures and vibrations, from starts that learned potentials proposed, and r²SCAN+rVV10, optB88-vdW and RPBE are single points on those structures. optB88-vdW is close kin to rev-vdW-DF2, so their agreement shows little. RPBE has no dispersion, so it binds large fragments too weakly, to the slab and to each other. A star marks what is adsorbed. Energies are electronic, with no zero-point energy unless they say so. PET-MAD ran with D3 dispersion. The slab is Co36Si72, with its lowest 54 atoms held, in a cell of 1.12 nm² by 27.5 Å, with a dipole correction. Its k-mesh is 2×2 shifted for structures and 3×3 shifted for energies, which are extrapolated from a Gaussian smearing of 0.2 eV. Each energy had a search for lower electronic states. rev-vdW-DF2's also tested for a magnet, and the other methods have spin only where it found one. But r²SCAN+rVV10, which favours magnets, was tried with spin on this layer in any case. In a bond or a structure the slab's atoms are marked (s) and the layer's (l), and z is from the slab's highest atom under the layer alone. Atoms count as bonded within 1.22 times the sum of their covalent radii plus 0.1 Å, and hollows of different stacking aren't told apart. Wavenumbers are with the slab held still, so by the reduced mass the stretch of a bond to one of its atoms is too low, by up to about half where that atom is much the lighter. The layer is held still too, so the stretch of a heavy atom's bond to one of its light atoms can be several times too low. The layer serves as the surface. Its atoms stay near their places in the lowest arrangement found in which all touch the slab, and none of the slab's moves by over about 1.8 Å. Each energy is taken against that layer alone. Whatever the equation names is added to the whole layer. Whether such a layer would form, or last at a process's temperature, isn't tested here.", "the_layer_alone_in_rev-vdW-DF2": {"copies_by_their_bonds": {"Co to 3 Co and 4 Si": 6}}, "known_errors": ["Against 9 binding energies of H, O and small molecules on Ru, Rh and Ir, derived from measurements, the mean absolute error was 0.33 eV (29% of the mean size) in rev-vdW-DF2, 0.49 (43%) in r²SCAN+rVV10, 0.33 (29%) in optB88-vdW and 0.29 (25%) in RPBE. In rev-vdW-DF2, all of them were too strong. RPBE's error is mostly that of NH₃ and two alkanes, which it binds too weakly or not at all. In rev-vdW-DF2, 7 differences between them of over 0.2 eV (0.61 on average) were 25% off, and 100% had the right sign. So rev-vdW-DF2 missed our pass mark (0.2 eV and 25%, with differences under 50% off and 85% right in sign). Trends between faces are barely tested. No measured case had a halogen, a precursor or a large ligand, or was on Mo or a compound.", "In all 26 whole reactions that were checked against tabulated enthalpies (of metal halides, carbonyls and RuO₄), all four methods put the way from the gaseous precursor to the film too far uphill, by a mean 1.6 to 1.9 eV a molecule (47% to 57% of the mean size). Their spread doesn't show this error, and how it's shared among the steps is unknown.", "That check is of clean faces. Among spectators only two values were checked, water's binding among O on Ru and CO's barrier to burning among O on Rh (with 0.44 of a layer, against the measured 0.5), and the mean absolute error was 0.18 eV (20% of the mean size) in rev-vdW-DF2, 0.33 (37%) in r²SCAN+rVV10, 0.18 (21%) in optB88-vdW and 0.27 (30%) in RPBE. These are too few for a pass.", "A lower arrangement may exist. A fragment that is no step's reactant has seldom had such a start.", "Of 161 random states and tops on covered faces, a search twice as long from another seed found one lower by over 0.1 eV for 29 (18%), by 1.12 eV at most, and only a higher one for 25. It found one for 1 of the 2 that had none.", "In 14 random cases with no spin in the narrower cells, VASP's r²SCAN+rVV10 gave the saddles' heights over their two ends within 0.008 eV of this program's on average (1.0% of their mean size), and 0.04 eV at worst."], "search": "The learned potential PET-MAD relaxed 112 starts, and then 64 changes to the lowest. The starts brought the free molecule down onto the layer, and as that could bond its centre to the surface, 48 more were docked. Another learned potential relaxed the lowest again, with more starts. DFT relaxed 5 of the proposed structures.", "reaction": "CoCl2(g) → CoCl2*", "its_energy_eV": {"covered": {"rev-vdW-DF2": -3.98, "r²SCAN+rVV10": -3.84, "optB88-vdW": -3.83, "RPBE": -2.85, "range": "1.13 eV, 31% of their mean size (0.15 eV without RPBE)", "signs": "agree"}, "clean": {"rev-vdW-DF2": -3.55, "r²SCAN+rVV10": -2.99, "optB88-vdW": -3.37, "RPBE": -2.37}}, "rise_from_the_clean_face_eV": {"rev-vdW-DF2": -0.43, "r²SCAN+rVV10": -0.85, "optB88-vdW": -0.46, "RPBE": -0.48, "range": "0.42 eV, 76% of their mean size (0.42 eV without RPBE)", "signs": "agree"}, "in_rev-vdW-DF2": {"bonded": "Co to 4 Co and 3 Si; Cl to 1 Co (×2)", "bonded_on_the_clean_face": "Co to 3 Co and 4 Si; Cl to 1 Si (×2)", "bonds_to_the_slab_Å": {"Co1–Co(s)": [2.46], "Co1–Co(l)": [2.47, 2.47, 2.5], "Co1–Si(s)": [2.63, 2.65, 2.66], "Cl2–Co(l)": [2.25], "Cl3–Co(l)": [2.25]}, "own_bonds_Å": {"Co1–Cl2": 2.28, "Co1–Cl3": 2.28}, "bader_charge_e": -0.52, "bader_charges_e": {"Co1": 0.46, "Cl2": -0.49, "Cl3": -0.49}, "work_function_eV": {"the_layer_alone": 4.79, "with_it": 5.34}, "moment_of_the_cell_μB": 3.14, "wavenumbers_cm-1": "55 69 95 114 164 185 199 283 290", "structure_Å": "Co1 0.00 0.00 1.45; Cl2 -1.59 1.11 2.66; Cl3 0.18 -1.93 2.66; Co(s) -0.01 0.00 -1.01; Si(s) -1.88 -1.09 -0.04; Si(s) 1.93 -1.11 0.00; Si(s) 0.01 2.22 0.01; Co(l) 0.02 -2.25 0.44; Co(l) 1.91 1.10 0.28; Co(l) -1.94 1.14 0.44"}, "doubts": ["Some of these results are doubtful; see the notes after them."], "notes_on_the_results": {"doubts": ["The layer alone has a moment in r²SCAN+rVV10 that differs from rev-vdW-DF2's by over 2 μB, so that energy may include the slab's own magnetism."]}, "run_times": ["a search for a fragment's layers with the learned potential PET-MAD (134 atoms): 1,951 s on 16 vCPUs (AMD EPYC).", "anneals by molecular dynamics, and relaxations with a learned potential, and not DFT (114 atoms): 98 s on one shared H100.", "relaxations with a learned potential, and not DFT, 2 runs (114 to 117 atoms): 1 to 26 s each on one shared H100.", "rev-vdW-DF2 relaxation of a slab in our DFT code, 9 runs (114 to 117 atoms): 121 to 648 s each on 16 vCPUs (AMD EPYC, Intel Xeon).", "rev-vdW-DF2 single point on a slab in our DFT code, with a search for lower electronic states, 2 runs (114 atoms): 68 to 420 s each on 16 vCPUs (AMD EPYC, Intel Xeon).", "a search for a fragment's poses with the learned potential PET-MAD (117 atoms): 1,717 s on 16 vCPUs (Intel Xeon).", "r²SCAN+rVV10 single point on a slab in our DFT code, with a search for lower electronic states (114 atoms): 173 s on 16 vCPUs (AMD EPYC).", "optB88-vdW single point on a slab in our DFT code, with a search for lower electronic states (114 atoms): 67 s on 16 vCPUs (AMD EPYC).", "RPBE single point on a slab in our DFT code, with a search for lower electronic states (114 atoms): 55 s on 16 vCPUs (AMD EPYC).", "r²SCAN+rVV10 single point on a slab in our DFT code, with a search for lower electronic states, 2 runs (114 to 117 atoms): 470 to 503 s each on 32 vCPUs (AMD EPYC, Intel Xeon).", "rev-vdW-DF2 single point on a slab in our DFT code, with a search for lower electronic states (117 atoms): 431 s on 32 vCPUs (AMD EPYC).", "rev-vdW-DF2 force constants of an adsorbate by finite differences in our DFT code (117 atoms): 1,694 s on 16 vCPUs (Intel Xeon).", "optB88-vdW single point on a slab in our DFT code, with a search for lower electronic states (117 atoms): 423 s on 32 vCPUs (Intel Xeon).", "RPBE single point on a slab in our DFT code, with a search for lower electronic states (117 atoms): 207 s on 32 vCPUs (AMD EPYC)."]}